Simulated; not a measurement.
{"formula": "CuAlGeS4", "space_group": "I-4", "property": "point defect", "of": {"defect": "Ce on Cu's site"}, "method": {"name": "r²SCAN supercell at one k-point, searched from several starting structures in PBEsol, corrected for its size, and set against HSE06's band edges", "program": "VASP 6.6.1, with our DFT code for the band edges and the permittivity, and pydefect 0.10.1 for the correction", "known_error": "Levels of a 4f shell weren't checked against measurement, but in r²SCAN Eu's lay 1.1 and 2.9 eV nearer the valence band, in two crystals, than an empirical model of spectra puts them; formation energies were 0.5 eV off for Schottky and Frenkel pairs, nearly all in halides, and a like calculation of neutral oxygen vacancies was 0.8 eV off."}, "notes": ["Charges from +3 to −3 were calculated, in a supercell of 56 atoms whose images lie 10.7 Å apart. There, at one mean-value k-point, away from Γ, VASP relaxed 32 defect structures with PBEsol, and then, with r²SCAN, the best at each charge that the defect held. A relaxation stops, often at its first step in the second functional, once it is predicted to gain under 4 meV more in the first or 8 meV in the second, and that gain is counted. One that runs out of steps may have up to 50 meV left. The size correction (after Kumagai and Oba) uses a static permittivity of 7.8 to 9.2 by axis.", "Only the nearest neighbours are listed, so longer bonds may be left out.", "The remaining notes are on the crystal's structure and ground state.", "r²SCAN puts Cu's and Ag's filled d levels too high, so such a compound's gap is typically 0.6 to 1.1 eV too narrow, and can close."], "caution": "Some of these results are doubtful; see the notes after them.", "structure": {"cell": {"a": 5.338, "c": 10.031}, "sites": [["Cu", "2a", 0, 0, 0], ["Al", "2b", 0, 0, 0.5], ["Ge", "2c", 0, 0.5, 0.25], ["S", "8g", 0.2452, 0.2498, 0.3719]], "relaxed_in": "r²SCAN", "starting_structure": "a calculated one, made by putting other elements into a structure from the Materials Project or the Crystallography Open Database and relaxing it with the learned potential PET-OMat"}, "values": {"stable_charges": null, "transition_levels": null, "formation_energy_with_fermi_level_at_valence_band_top_eV": null, "formation_energy_with_fermi_level_in_mid_gap_eV": null}, "ground_state": {"method": "r²SCAN", "program": "our DFT code", "energy_above_hull_meV_per_atom": 0, "magnetic_order": "none"}, "notes_on_the_results": {"notes": ["The band edges are HSE06's, by our DFT code, 3.0 eV apart. Aligned by the mean electrostatic potential, HSE06's valence-band top lies 0.67 eV below r²SCAN's, and its conduction-band bottom 0.23 eV above r²SCAN's, whose gap is 2.08 eV with the supercell's settings. Unless it is said below, a deep level stays put while those edges move, so its depth changes by that edge's shift.", "The defect's levels aren't settled, since at a charge of +2, +1, 0 and −1 a run didn't finish or didn't settle, and at a charge of −3 the whole cell rearranged. Started from the same rearrangement, the perfect supercell gains nothing that matters in PBEsol, so the rearrangement is the defect's own, and reaches too far for this cell.", "The study goes on without counting those runs of the defect, so none of the numbers below is settled. As the Fermi level rises through the gap, the defect's charge goes from +2 to 0, then −2. (+2/0) lies 1.40 eV above the valence-band top and 1.57 eV below the conduction-band bottom. It takes more than one electron at once (negative U), and there the charge +1 lies 0.30 eV higher. (0/−2) lies 2.41 eV above the valence-band top and 0.56 eV below the conduction-band bottom. It takes more than one electron at once, but there the charge −1 lies 0.04 eV higher, so near that a negative U isn't shown.", "At a charge of +2, with one unpaired electron and 96% of the atoms' spin on one Ce, it has 5 S at 2.62 to 3.12 Å and 1 Ge at 3.18 Å, where Cu had 4 S at 2.30 Å, and lies 1.1 Å off the site. At a charge of 0, with one unpaired electron and 96% of the atoms' spin on one Ce, it has 5 S at 2.53 to 3.06 Å and 1 Ge at 2.88 Å, where Cu had 4 S at 2.30 Å, and lies 1.1 Å off the site, and one S atom has moved 1.0 Å away from the defect's site. At a charge of −2, with one unpaired electron and 91% of the atoms' spin on one Ce, it has 5 S at 2.61 to 3.16 Å and 2 Ge at 2.97 Å, where Cu had 4 S at 2.30 Å, and lies 1.1 Å off the site, and 2 S atoms have moved 1.0 Å away from the defect's site.", "Formation energy, not settled: 3.67 eV with the Fermi level in mid-gap (0.87 eV at the valence-band top and 2.55 eV at the conduction-band bottom), under the conditions of growth that favour the defect most, with chemical potentials, counted from the elements at 0 K, of −5.38 eV for Ce and −0.43 eV for Cu, in equilibrium with elemental Ge, solid GeS₂ from the Materials Project, solid CuAl₅S₈ from the Materials Project and solid Ce₃CuGeS₇ from the Materials Project.", "At a charge of +1 the defect can capture a hole from the valence-band top, which frees 1.70 eV. Its luminescence isn't settled, since its levels aren't, so these numbers are only for information. The atoms then move, by 8.4 amu^½ Å in mass-weighted distance, and give 1.14 eV to phonons, so the emission peaks at 0.56 eV. By the forces that set off that motion, the phonons' mean energy is 19 meV, and so the Huang–Rhys factor is 62. That makes the band 0.34 eV wide at half its height in the cold, and 0.58 eV at 300 K. The two states' parabolas cross 0.07 eV up, which is the classical barrier to capture without light. Any error in HSE06's gap passes into these energies. This capture is at the level (+2/+1), 1.70 eV above the valence-band top and 1.27 eV below the conduction-band bottom. That isn't among the levels above, since the state at a charge of +1 misses being stable by 0.30 eV where it comes nearest. In that state, it has 5 S at 2.60 to 3.05 Å and 1 Ge at 2.70 Å, where Cu had 4 S at 2.30 Å (of which 1 S is now 3.61 Å away), and lies 1.6 Å off the site.", "At a charge of +3, +2, +1, 0, −1 and −3 at least one starting structure didn't settle, or rearranged the whole cell, and is left out. Where Ce has a partly filled d or f shell, its levels are less sure, since r²SCAN misplaces such a shell. Spin–orbit coupling is left out, though it is strong in the f shell of Ce."]}, "run_times": {"this_property": ["Our DFT code, r²SCAN single point (7 atoms, 75 k-points): 5 s on 4 vCPUs (AMD EPYC).", "Our DFT code, HSE06 single point with band energies (7 atoms, 75 k-points, bands at 5 k-points): 46 s on 16 vCPUs (AMD EPYC).", "Our DFT code, r²SCAN single point with band energies (7 atoms, 128 k-points, bands at 4 k-points): 8 s on 4 vCPUs (Intel Xeon).", "Our DFT code, r²SCAN DFPT Γ-point phonons, permittivity and Born charges with their ground state (7 atoms, 5×5×5 k-mesh, further k-points of its own for the field's response): 20 s on 16 vCPUs (AMD EPYC).", "pydefect, finite-size charge corrections, 30 runs: 2 to 3 s each on 4 vCPUs (AMD EPYC), summing to 65 s.", "Its runs, timed or not, include those on the perfect crystal, and any on an element, but not those behind its hull of competing phases."]}}